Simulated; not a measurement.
{"formula": "Y2IrSe", "space_group": "R-3m", "property": "plasma frequency and Fermi velocity", "method": {"name": "r²SCAN", "program": "The DFT code and BoltzTraP2 26.3.1", "known_error": "In our tests on 28 metals, its plasma frequencies missed the measured ones by 13% in the median and were mostly too high, most of all in the magnets Fe and FeSn, at 1.7 and 2.6 times the measured."}, "notes": ["BoltzTraP2 interpolated the bands from 266 irreducible k-points. The sums over the Fermi surface are at 300 K, without spin–orbit coupling. The plasma frequency is Drude's, unscreened. All electrons are taken to have one mean free path λ, which isn't calculated. Correlations that make electrons heavier are left out."], "structure": {"cell": {"a": 3.994, "c": 20.897}, "sites": [["Y", "6c", 0, 0, 0.2582], ["Ir", "3a", 0, 0, 0], ["Se", "3b", 0, 0, 0.5]], "relaxed_in": "r²SCAN", "starting_structure": "a calculated one from the Alexandria database"}, "values": {"plasma_frequency_eV": 3.99, "rms_fermi_velocity_1e5_m_per_s": 5.04, "resistivity_times_mean_free_path_1e-16_ohm_m2": 16.5, "lowest_plasma_frequency_eV": 3.82, "highest_plasma_frequency_eV": 4.08, "resistivity_times_mean_free_path_along_best_axis_1e-16_ohm_m2": 15.6, "resistivity_times_mean_free_path_along_worst_axis_1e-16_ohm_m2": 18.7}, "ground_state": {"method": "r²SCAN", "program": "dft", "energy_above_hull_meV_per_atom": 85, "magnetic_order": "none"}, "notes_on_the_results": {"notes": ["The plasma frequency is 4.08 eV in the ab plane and 3.82 along c, with a root mean square of 3.99. On their own k-mesh, these sums have 0.58 states per eV and atom at the Fermi level.", "The resistivity times λ is 15.6 × 10⁻¹⁶ Ω m² in the ab plane and 18.7 along c, with a harmonic mean of 16.5."]}, "run_times": {"this_property": ["r²SCAN single point with band energies, 3 runs (4 atoms, 500 k-points): from 12 s (bands at 98 k-points) to 19 s (bands at 320 k-points) on 4 vCPUs, summing to 45 s.", "BoltzTraP2, band interpolation and Boltzmann transport, 2 runs (4 atoms, 2 bands): 5 s (98 irreducible k-points) and 5 s (266 irreducible k-points) on 4 vCPUs (AMD EPYC).", "Together these used 3.7 vCPU-minutes."]}}